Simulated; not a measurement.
{"formula": "In2HfBr5Cl", "space_group": "I4mm", "property": "effective masses", "method": {"name": "r²SCAN+rVV10 without spin–orbit coupling or phonons, as the bare bands' conductivity masses, averaged over each edge's carriers at 300 K", "program": "The DFT code and BoltzTraP2 26.3.1", "known_error": "In our tests against HSE06 with spin–orbit coupling, r²SCAN's mean masses were 8% off for the electrons of 12 semiconductors and 13% off for the holes of nine, which were mostly too light."}, "notes": ["A carrier's mass is the harmonic mean over directions.", "The distance to the next band is the least at one k-point, among the states within 0.1 eV of the edge.", "Spin–orbit coupling on its heavy atoms can change the masses markedly.", "Coordinates of k are in the reciprocal axes of the conventional cell.", "The remaining notes are on the crystal's structure and ground state.", "The gap of a halide in r²SCAN+rVV10 is typically 25 to 35% too narrow, by our tests."], "caution": "The crystal's structure or ground state is in some doubt; see the notes after the results.", "structure": {"cell": {"a": 7.375, "c": 10.243}, "sites": [["In", "4b", 0, 0.5, 0], ["Hf", "2a", 0, 0, 0.2161], ["Br", "2a", 0, 0, 0.9622], ["Br", "8c", 0.2499, 0.2499, 0.2092], ["Cl", "2a", 0, 0, 0.4517]], "relaxed_in": "r²SCAN+rVV10", "starting_structure": "a calculated one from the Alexandria database"}, "values": {"electron_mass_mₑ": 1.4, "electron_masses_by_direction_mₑ": {"in the ab plane": 1.0, "along c": 6.2}, "electron_density_of_states_mass_mₑ": 1.8, "effective_density_of_conduction_states_at_300_K_per_cm3": 5.9e+19, "conduction_bottom_at": "Γ", "distance_to_the_next_conduction_band_eV": 0.07, "hole_mass_mₑ": 0.92, "hole_masses_by_direction_mₑ": {"in the ab plane": 1.4, "along c": 0.53}, "hole_density_of_states_mass_mₑ": 1.1, "effective_density_of_valence_states_at_300_K_per_cm3": 2.9e+19, "valence_top_at": "zone-boundary point k = (0, 0, 1)", "distance_to_the_next_valence_band_eV": 0.23}, "ground_state": {"method": "r²SCAN+rVV10", "program": "dft", "energy_above_hull_meV_per_atom": 12, "magnetic_order": "none"}, "notes_on_the_results": {"notes": ["The remaining notes are on the crystal's structure and ground state.", "The crystal's relaxation moved far from the starting structure."]}, "run_times": {"this_property": ["r²SCAN+rVV10 single point with band energies, 2 runs (9 atoms, 45 k-points): 13 s (bands at 27 k-points) and 14 s (bands at 20 k-points) on 4 vCPUs (Intel Xeon).", "r²SCAN+rVV10 single point with band energies, 4 runs (9 atoms, 45 k-points): from 14 s (bands at 247 k-points) to 36 s (bands at 320 k-points) on 16 vCPUs, summing to 95 s.", "BoltzTraP2, band interpolation and Boltzmann transport (9 atoms, 6 bands, 417 irreducible k-points): 12 s on 4 vCPUs (AMD EPYC).", "Together these used 28 vCPU-minutes."]}}